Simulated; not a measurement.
{"title": "Selective deposition: binding and first reactions of GeH₄ [germane] on Ge(100)-(2×1), with one H on each dimer atom", "notation": "A star marks what is bound to the surface.", "series": [{"series": "Selective deposition: GeH₄ [germane] on each surface", "what_changes": "the surface"}, {"series": "Selective deposition: each precursor on Ge(100)-(2×1), with one H on each dimer atom", "what_changes": "the precursor"}], "method": {"slab": "The slab was cut from the bulk crystal, with 7 atomic layers and an H-capped back. The lowest 2 layers and their H are held. For this record DFT relaxed all but the 32 held atoms of the slab's 80 (Ge₅₆H₂₄), in a periodic cell of 11.31 by 11.31 Å at 90° (1.28 nm²) that is 27.5 Å high.", "dft": "Plane-wave PAW DFT, with a cutoff of 510 eV (around which the plane waves fade out), a 2×2 mesh of k-points shifted from Γ by 0.5 and 0.5 of a step, Gaussian smearing of 0.01 eV and a dipole correction. Each gas is one molecule in a box, at the same cutoff. Structures were converged on r²SCAN+rVV10's own forces, to 0.03 eV/Å unless a doubt says otherwise, by our optimiser, in which a learned potential only chooses the next point. Each energy is then a single point with a search for lower electronic states, magnetic ones included. The values in HSE06-D3(BJ), optB88-vdW, rev-vdW-DF2 and ωB97M-V are such single points on r²SCAN+rVV10's structures, and not those methods' own minima or saddles. ωB97M-V was run only where r²SCAN+rVV10 gives the slab a gap of over 1.2 eV in all the states concerned.", "search_for_poses": "Poses of the whole molecule were proposed by the learned potential PET-MAD-S 1.6.0 and another learned potential, from 208 starts and by brief heating. DFT relaxed 6 of the lowest. The bound state is the lowest that stayed whole, of those and of the reactions' own starts, and a lower one may exist.", "search_for_reactions": "The sorts of reaction were chosen by rule, from the molecule's groups and the face's sites. Each was searched with the potential PET-MAD (PET-MAD-S 1.6, learned from r²SCAN without spin), with D3(BJ) added, from many docked starts at a few sites of each kind and from the lowest poses, by climbing from half-made bonds and by driving them. A second search with a learned potential proposed further paths. DFT followed the likeliest paths of the likeliest sorts, going by their tops and by how firmly their products are held. A product is its own path's, and a lower one may lie at another site. A saddle has a negative curvature in DFT, and was followed down on both sides. No barrier was searched for between the gas, the bound state and a path's own start. A lower path, or another reaction altogether, may exist.", "warnings": "The optimiser's points go through the program's interface for dynamics, which can warn of a trajectory's energy whenever the search jumps to an unrelated structure. A real change of electronic state at a given structure shows against its single point, and is then listed as a doubt.", "states": "All of these are r²SCAN+rVV10's, unless a key names another method. An atom's number is its place in the cell, and a bonded neighbour is any atom within about 1.3 times the sum of the covalent radii, which at a saddle can be a mere contact. Energies count from the surface before the step, with any arriving gas far away. An imaginary wavenumber is from DFT's curvature along a direction that the optimiser's model gave, so its size is a lower limit. Bader's charges are left out where their basins were doubtful, and on a slab with covalent bonds between like atoms, where their signs can mislead. Löwdin's are on another scale, and are too positive by the electrons that their orbitals miss, as their mean shows. A slab's gap and edges are those of the whole thin slab at its k-points, surface states and underside included, so they aren't the material's own. Those points omit Γ, so they can overstate even the slab's gap, and serve only to compare states. Where a molecule has no bound empty level, its LUMO is a state of its box. The dipole is the whole cell's, and is positive where its positive end is on top. Lists of vibrations hold the other atoms still, and so can give a smaller imaginary one. Positions are those of the molecule and the atoms that hold it, with the vacuum along +z."}, "known_errors": ["This method's transition states missed our check against measurements: r²SCAN+rVV10 put 18 of 19, mostly of small molecules on silicon and metals, lower against the gas than experiments do, and was off by 0.38 eV on average (76% of their mean size, or 3.7 decades in a rate at 250 °C), and rev-vdW-DF2 by 0.30 eV (59%). A second check judged r²SCAN+rVV10's mean errors by pass marks that we fixed beforehand. Its measurements are mostly of small molecules, and its desorptions mostly of weakly bound ones, near 200 K. The 55 free-energy barriers to desorption from metals were 22% off, mostly too high, which passes, but is no better than guessing one value for all (rev-vdW-DF2 was 30% off, mostly too low, and misses). Without Au and Ag r²SCAN+rVV10's error is 32%, which would miss. The 31 on bare oxides and graphite were 18% off, which passes (rev-vdW-DF2 was 29% off, and misses). The 20 prefactors of desorption were 1.5 decades off, mostly too high, which only just passes, but is no better than guessing one value for all. The 16 free-energy barriers to a first reaction on metals were 26% off, mostly too low, which misses (rev-vdW-DF2 was 26% off, mostly too low, and misses). The 14 free-energy barriers to a layer's decomposition on metals were 51% off, mostly too high, which misses, and is no better than guessing one value for all (rev-vdW-DF2 was 50% off, and misses). The worst was four times too high, in a perfect layer that left its fragments no free site, and 3 more layers gave no value. The 10 chances that a precursor reacts at a collision were 4.2 decades off, too high in 8, which misses, and is no better than guessing one value for all (rev-vdW-DF2 was 4.0 decades off, too high in 8, and misses). About half of those references are our estimates from the dose that saturates a face, whereas the calculation is for its best site. The 12 chances that H₂ or CH₄ reacts at a collision with a metal were 1.6 decades off, too high in 12, which passes (rev-vdW-DF2 was 1.0 decades off, too high in 10, and passes). The 43 full layers' densities were 27% off, which misses. On metals the outcome was right for 42 of 43 molecules that react on heating, and 18 of 27 that leave whole, which misses. Another 5 of its slowest cases hadn't ended. No rate was checked for a precursor of Mo, Ru or Hf, on a native oxide, or for any precursor on a layer.", "In r²SCAN+rVV10, 39 bound states moved by 0.02 eV on average (1% of the binding), and by 0.2 eV at most. The tops of 34 fastest reactions moved by 0.11 eV (11% of the barrier): four were lower by 0.1 to 0.5 eV, and three were higher, the worst by 0.8 and 1.2 eV. Once a slower reaction's top fell by 0.5 eV, which made it the fastest. Both searches share their potentials and their rules for sites, so they can miss the same path.", "Outside the rates, energies are electronic ones, extrapolated to no smearing, with no zero-point, thermal or entropy terms and no spin–orbit coupling. They hold for this slab and coverage, and the slab's size wasn't varied for this case.", "The face is one ideal slab, without steps, defects or impurities other than any that its description names, and it carries one such molecule in each cell.", "These are calculated steps on ideal slabs, and no forecast of whether or where a film grows, even where the methods agree. A rule that we built on such steps called 22 of 50 published cases of selective deposition rightly (44%), where always saying “no selectivity” gets 25.", "Our H-terminated Ge(100) is taken to keep all its H, but a dimer's loss of H₂ costs only 1.3 eV on average in r²SCAN+rVV10. So a hot face has some bare dimers, whose reactions are left out, and can outweigh those that are given."], "binding": {"value": {"quantity": "adsorption energy, which is negative where it binds. With its sign turned it's the barrier to desorption, if none lies in the way of adsorption", "eV": {"r²SCAN+rVV10": -0.21, "HSE06-D3(BJ)": -0.32, "optB88-vdW": -0.27, "rev-vdW-DF2": -0.19, "ωB97M-V": -0.28}, "agreement": "The slab's 5 methods with dispersion agree on the sign, and span 0.13 eV, or 62% of r²SCAN+rVV10's value."}, "relaxed_poses_above_the_lowest_in_r²SCAN+rVV10_eV": "0.00, 0.00, 0.01, 0.05, 0.05, 0.06. These are the relaxations' own energies, before any search for a lower magnetic state.", "held_by": "no bond or hydrogen bond, going by distances", "shortest_distances_Å": {"its Ge to the face's H": 3.06}, "states": {"the surface alone": {"bonded_neighbours_Å": {"H77": "Ge53 1.54", "H80": "Ge56 1.54"}, "loewdin_charges_e": {"H77": -0.02, "H80": -0.02, "mean of all atoms": 0.03}, "gap_eV": {"r²SCAN+rVV10": 1.39, "HSE06-D3(BJ)": 1.79}, "band_edges_from_the_vacuum_eV": {"r²SCAN+rVV10": {"highest_filled": -4.93, "lowest_empty": -3.54}, "HSE06-D3(BJ)": {"highest_filled": -5.11, "lowest_empty": -3.32}}, "dipole_e_Å": -0.01}, "the free molecule": {"bonded_neighbours_Å": {"Ge81": "H83 1.52, H85 1.52, H84 1.52, H82 1.52"}, "loewdin_charges_e": {"Ge81": 0.39, "mean of all atoms": 0.04}, "homo_lumo_gap_eV": {"r²SCAN+rVV10": 8.5, "HSE06-D3(BJ)": 8.66}}, "the bound molecule": {"bonded_neighbours_Å": {"H77": "Ge53 1.54", "H80": "Ge56 1.54", "Ge81": "H85 1.52, H84 1.52, H82 1.52, H83 1.53"}, "loewdin_charges_e": {"H77": -0.03, "H80": -0.03, "Ge81": 0.35, "mean of all atoms": 0.03}, "gap_eV": {"r²SCAN+rVV10": 1.39, "HSE06-D3(BJ)": 1.79}, "dipole_e_Å": 0.0}}, "vibrations": {"method": "r²SCAN+rVV10, harmonic, with imaginary wavenumbers written as negative", "moving_atoms": "H4Ge", "zero_point_energy_less_the_reactants_eV": 0.03, "wavenumbers_per_cm": [2168, 2164, 2155, 2136, 931, 928, 813, 810, 810, 189, 151, 134, 34, 29, 27]}, "positions_Å": "Ge53 -0.55 6.20 15.26; Ge56 3.37 2.28 15.26; H77 -0.20 5.83 16.71; H80 3.00 2.63 16.71; Ge81 2.54 5.37 18.01; H82 3.86 4.94 18.63; H83 2.72 5.55 16.51; H84 2.08 6.69 18.62; H85 1.48 4.30 18.26"}, "reactions": [{"sort": "exchange of its H with the face's Ge–H", "equation": "Ge–H* + GeH₄ → Ge–GeH₃* + H₂", "reacting_bonds": {"where_the_path's_search_began": "at a GeH bonded to three Ge, with that group's own hydrogen", "bonds_to_form": ["H78–H84", "Ge81–Ge54"], "bonds_to_break": ["Ge54–H78", "Ge81–H84"]}, "outcome": "One saddle was found on the path.", "doubts": ["Some of these results are doubtful; see the notes after them."], "clusters": "A value “on a cluster” is the slab's in ωB97M-V, plus the named method's less ωB97M-V's on H18Ge6, which is cut from each structure around the reacting atoms, with H on its 11 cut bonds. A gas is its own cluster. Those runs are the DFT code's, all-electron and scalar-relativistic, with the functionals in x2c-TZVPPall with added diffuse functions, and with no counterpoise correction. CCSD(T) is on restricted Hartree–Fock orbitals, with a frozen core and frozen natural orbitals, in x2c-TZVPPall, and MP2 adds the step to x2c-QZVPPall with diffuse functions, without extrapolating. Whatever the cluster leaves out, such as most of a molecule's binding by dispersion, stays the hybrid's. As a test of the cut, the change from r²SCAN+rVV10 to ωB97M-V in the barrier differs by 0.09 eV between cluster and slab, or 5% of that value.", "values": [{"quantity": "barrier, from the bound molecule to the highest saddle", "eV": {"r²SCAN+rVV10": 1.84, "HSE06-D3(BJ)": 1.86, "optB88-vdW": 1.57, "rev-vdW-DF2": 1.56, "ωB97M-V": 2.31}, "agreement": "The slab's 5 methods with dispersion span 0.75 eV, or 41% of r²SCAN+rVV10's value."}, {"quantity": "energy of the highest saddle, from the reactants apart", "eV": {"r²SCAN+rVV10": 1.63, "CCSD(T) on a cluster": 2.09, "HSE06-D3(BJ)": 1.54, "optB88-vdW": 1.3, "rev-vdW-DF2": 1.37, "ωB97M-V": 2.03}, "agreement": "The slab's 5 methods with dispersion agree on the sign, and span 0.73 eV, or 45% of r²SCAN+rVV10's value."}, {"quantity": "reaction energy with all the products on the surface, from the reactants apart", "eV": {"r²SCAN+rVV10": -0.46, "CCSD(T) on a cluster": -0.48, "HSE06-D3(BJ)": -0.58, "optB88-vdW": -0.59, "rev-vdW-DF2": -0.51, "ωB97M-V": -0.43}, "agreement": "The slab's 5 methods with dispersion agree on the sign, and span 0.16 eV, or 35% of r²SCAN+rVV10's value."}, {"quantity": "reaction energy with the by-product in the gas, from the reactants apart", "eV": {"r²SCAN+rVV10": -0.43, "CCSD(T) on a cluster": -0.44, "HSE06-D3(BJ)": -0.53, "optB88-vdW": -0.54, "rev-vdW-DF2": -0.48, "ωB97M-V": -0.39}, "agreement": "The slab's 5 methods with dispersion agree on the sign, and span 0.15 eV, or 35% of r²SCAN+rVV10's value."}, {"quantity": "desorption energy of the by-product, which includes the surface's relaxation afterwards, with no barrier searched for", "eV": {"r²SCAN+rVV10": 0.03, "CCSD(T) on a cluster": 0.04, "HSE06-D3(BJ)": 0.05, "optB88-vdW": 0.05, "rev-vdW-DF2": 0.03, "ωB97M-V": 0.05}, "agreement": "The slab's 5 methods with dispersion agree on the sign, and span 0.02 eV."}], "notes": ["Where two minima follow each other on the path, the saddle between them wasn't located. They can differ in conformation or in bonding."], "states": [{"state": "the path's start", "is": "a minimum", "energy_eV": -0.15, "lengths_Å": {"H78–H84": 2.73, "Ge81–Ge54": 4.17, "Ge54–H78": 1.54, "Ge81–H84": 1.52}, "bonded_neighbours_Å": {"Ge54": "H78 1.54, Ge43 2.45, Ge46 2.45, Ge55 2.49", "H78": "Ge54 1.54", "Ge81": "H84 1.52, H82 1.52, H83 1.52, H85 1.52", "H84": "Ge81 1.52"}, "loewdin_charges_e": {"Ge54": 0.1, "H78": -0.03, "Ge81": 0.35, "H84": -0.04, "mean of all atoms": 0.03}, "gap_eV": {"r²SCAN+rVV10": 1.39, "HSE06-D3(BJ)": 1.79}, "dipole_e_Å": -0.01}, {"state": "the saddle", "is": "a saddle", "energy_eV": 1.63, "lengths_Å": {"H78–H84": 0.84, "Ge81–Ge54": 3.82, "Ge54–H78": 2.15, "Ge81–H84": 2.01}, "angles_deg": {"Ge54–H78–H84": 168, "Ge81–H84–H78": 107, "H78–Ge54–Ge81": 35, "H84–Ge81–Ge54": 50}, "imaginary_wavenumber_per_cm": 451, "bonded_neighbours_Å": {"Ge54": "Ge43 2.50, Ge46 2.50, Ge55 2.54", "H78": "H84 0.84", "Ge81": "H85 1.51, H83 1.51, H82 1.52, H73 1.77", "H84": "H78 0.84"}, "loewdin_charges_e": {"Ge54": -0.16, "H78": 0.08, "Ge81": 0.51, "H84": -0.03, "mean of all atoms": 0.03}, "gap_eV": {"r²SCAN+rVV10": 1.36, "HSE06-D3(BJ)": 1.75}, "dipole_e_Å": 0.3, "other_bonds_since_the_reactants": "H73–Ge81 formed"}, {"state": "intermediate 1", "is": "a minimum", "energy_eV": 1.33, "lengths_Å": {"H78–H84": 0.74, "Ge81–Ge54": 3.97, "Ge54–H78": 3.38, "Ge81–H84": 3.35}, "other_bonds_since_the_reactants": "H73–Ge81 formed, and Ge49–H73 parted"}, {"state": "the path's end", "is": "a minimum", "energy_eV": -0.46, "lengths_Å": {"H78–H84": 0.74, "Ge81–Ge54": 2.42, "Ge54–H78": 3.9, "Ge81–H84": 3.48}, "bonded_neighbours_Å": {"Ge54": "Ge81 2.42, Ge46 2.45, Ge43 2.45, Ge55 2.50", "H78": "H84 0.74", "Ge81": "H83 1.52, H82 1.53, H85 1.53, Ge54 2.42", "H84": "H78 0.74"}, "loewdin_charges_e": {"Ge54": 0.0, "H78": 0.02, "Ge81": 0.27, "H84": 0.05, "mean of all atoms": 0.03}, "gap_eV": {"r²SCAN+rVV10": 1.39, "HSE06-D3(BJ)": 1.78}, "dipole_e_Å": 0.01}, {"state": "the surface after the step", "is": "a minimum", "lengths_Å": {"Ge81–Ge54": 2.42}, "bonded_neighbours_Å": {"Ge54": "Ge81 2.42, Ge46 2.45, Ge43 2.45, Ge55 2.50", "Ge81": "H83 1.53, H82 1.53, H85 1.53, Ge54 2.42"}, "loewdin_charges_e": {"Ge54": 0.01, "Ge81": 0.28, "mean of all atoms": 0.03}, "gap_eV": {"r²SCAN+rVV10": 1.39, "HSE06-D3(BJ)": 1.79}, "band_edges_from_the_vacuum_eV": {"r²SCAN+rVV10": {"highest_filled": -4.92, "lowest_empty": -3.53}, "HSE06-D3(BJ)": {"highest_filled": -5.11, "lowest_empty": -3.32}}, "dipole_e_Å": 0.0}, {"state": "the leaving gas", "is": "a molecule of H₂", "lengths_Å": {"H78–H84": 0.74}, "bonded_neighbours_Å": {"H78": "H84 0.74", "H84": "H78 0.74"}, "loewdin_charges_e": {"H78": 0.04, "H84": 0.04, "mean of all atoms": 0.04}, "homo_lumo_gap_eV": {"r²SCAN+rVV10": 10.91, "HSE06-D3(BJ)": 11.49}}], "vibrations_at_its_top": {"method": "r²SCAN+rVV10, harmonic, with imaginary wavenumbers written as negative", "moving_atoms": "H6Ge2", "zero_point_energy_less_the_reactants_eV": -0.0, "wavenumbers_per_cm": [2789, 2213, 2198, 2135, 1511, 1037, 986, 888, 837, 832, 787, 776, 623, 586, 510, 271, 206, 204, 169, 94, 84, 77, 29, -461]}, "positions_Å": {"the saddle": "Ge43 4.07 9.92 14.06; Ge46 1.39 7.24 14.06; Ge54 2.35 8.96 15.60; Ge55 0.57 10.74 15.30; H73 5.87 5.44 16.66; H78 3.05 8.27 17.52; Ge81 4.74 6.58 17.40; H82 5.14 6.16 18.81; H83 5.36 7.80 16.78; H84 3.42 7.89 18.16; H85 3.51 5.96 16.76", "the surface after the step": "Ge43 4.16 9.98 14.00; Ge46 1.33 7.16 13.99; Ge54 2.30 9.01 15.28; Ge55 0.54 10.78 15.26; Ge81 2.90 8.38 17.53; H82 1.66 7.94 18.30; H83 3.56 9.54 18.26; H85 3.89 7.21 17.48"}, "notes_on_the_results": {"doubts": ["By intermediate 1, Ge49–H73 parted too. The energies include that."]}}, {"sort": "scission of its Ge–H bond", "equation": "GeH₄ → GeH₃* + H*", "reacting_bonds": {"where_the_path's_search_began": "with the molecule's Ge brought to a GeH bonded to three Ge, and its H to a GeH bonded to three Ge, across the bond between those", "bonds_to_form": ["Ge81–Ge49", "H82–Ge52"], "bonds_to_break": ["Ge81–H82"], "bonds_free_to_break_or_stay": ["Ge49–Ge52"]}, "outcome": "One saddle was found on the path.", "clusters": "A value “on a cluster” is the slab's in HSE06-D3(BJ), plus the named method's less HSE06-D3(BJ)'s on H18Ge10, which is cut from each structure around the reacting atoms, with H on its 12 cut bonds. A gas is its own cluster. Those runs are the DFT code's, all-electron and scalar-relativistic, with the functionals in x2c-TZVPPall with added diffuse functions, and with no counterpoise correction. Whatever the cluster leaves out, such as most of a molecule's binding by dispersion, stays the hybrid's. As a test of the cut, the change from r²SCAN+rVV10 to HSE06-D3(BJ) in the barrier differs by 0.01 eV between cluster and slab, or 0% of that value.", "values": [{"quantity": "barrier, from the bound molecule to the highest saddle", "eV": {"r²SCAN+rVV10": 1.95, "HSE06-D3(BJ)": 1.99, "optB88-vdW": 1.64, "rev-vdW-DF2": 1.68}, "agreement": "The slab's 4 methods with dispersion span 0.35 eV, or 18% of r²SCAN+rVV10's value."}, {"quantity": "energy of the highest saddle, from the reactants apart", "eV": {"r²SCAN+rVV10": 1.74, "HSE06-D3(BJ)": 1.67, "optB88-vdW": 1.38, "rev-vdW-DF2": 1.49, "ωB97M-V on a cluster": 1.78}, "agreement": "The slab's 4 methods with dispersion agree on the sign, and span 0.36 eV, or 21% of r²SCAN+rVV10's value."}, {"quantity": "reaction energy with all the products on the surface, from the reactants apart", "eV": {"r²SCAN+rVV10": -0.29, "HSE06-D3(BJ)": -0.41, "optB88-vdW": -0.33, "rev-vdW-DF2": -0.23, "ωB97M-V on a cluster": -0.36}, "agreement": "The slab's 4 methods with dispersion agree on the sign, and span 0.18 eV, or 62% of r²SCAN+rVV10's value."}], "states": [{"state": "the saddle", "is": "a saddle", "energy_eV": 1.74, "lengths_Å": {"Ge81–Ge49": 3.68, "H82–Ge52": 1.9, "Ge81–H82": 1.57, "Ge49–Ge52": 3.63}, "angles_deg": {"H82–Ge81–Ge49": 65, "Ge52–Ge49–Ge81": 54, "Ge81–H82–Ge52": 144, "Ge49–Ge52–H82": 66}, "imaginary_wavenumber_per_cm": 94, "bonded_neighbours_Å": {"Ge49": "H73 1.57, Ge42 2.47, Ge41 2.47", "Ge52": "H76 1.56, H82 1.90, Ge44 2.43, Ge45 2.43", "Ge81": "H83 1.51, H85 1.51, H84 1.53, H82 1.57", "H82": "Ge81 1.57, Ge52 1.90"}, "loewdin_charges_e": {"Ge49": -0.2, "Ge52": 0.29, "Ge81": 0.5, "H82": -0.07, "mean of all atoms": 0.03}, "gap_eV": {"r²SCAN+rVV10": 0.85, "HSE06-D3(BJ)": 1.25}, "dipole_e_Å": 0.31}, {"state": "the path's end", "is": "a minimum", "energy_eV": -0.29, "lengths_Å": {"Ge81–Ge49": 2.42, "H82–Ge52": 1.53, "Ge81–H82": 2.76, "Ge49–Ge52": 4.35}, "bonded_neighbours_Å": {"Ge49": "H73 1.55, Ge81 2.42, Ge41 2.44, Ge42 2.44", "Ge52": "H82 1.53, H76 1.54, Ge45 2.43, Ge44 2.43", "Ge81": "H83 1.52, H84 1.53, H85 1.53, Ge49 2.42", "H82": "Ge52 1.53"}, "loewdin_charges_e": {"Ge49": 0.06, "Ge52": 0.17, "Ge81": 0.27, "H82": -0.05, "mean of all atoms": 0.03}, "gap_eV": {"r²SCAN+rVV10": 1.49, "HSE06-D3(BJ)": 1.89}, "dipole_e_Å": 0.01}]}], "rates": {"about": "Rates are by transition-state theory, from each named method's energies on r²SCAN+rVV10's structures, with a value for each temperature. The spread is the range of the methods' logarithms. rev-vdW-DF2 and optB88-vdW are close kin, so their agreement shows little. Gases are ideal, with their translation, rigid rotation, symmetry number and spin. Calculated vibrations are r²SCAN+rVV10's harmonic ones, of the whole molecule and of the surface's light atoms that it engages. A small imaginary one counts as real, and any under 50 cm⁻¹ is raised to that. Estimated vibrations come from a rule of ours, which turns a gas's rigid motions into soft vibrations and is fitted to calculated ones, so their prefactors are only typical ones. On 919 calculated states, most of them outside that fit, it misses the free energy's thermal part by 12% on average (about 13-fold in a rate at 280 °C), and by far more with bulky ligands, so it's shifted to match a like calculated state where there is one. Every site is taken to cover 0.2 nm², to match the calculated one, to ignore its neighbours and to trap each molecule that strikes it while it's empty. Desorption follows from that by detailed balance. “At once” marks a constant over kT/h, about 10¹³ s⁻¹, where this theory fails and no spread is given. A reaction's rate is how fast an unreacted site is converted for good, if that were its only reaction. A product can fall back until its by-product leaves, or until a further step uses it up, which is assumed to take a second. Only the time that a site spends unreacted is counted, so a rate can exceed that step's. The rate includes the wait for a molecule, so it can't exceed the collisions, and methods that all reach that limit may still differ on the barrier. Tunnelling, other conformers and a weakly bound molecule's free gliding are left out, so the spread isn't the whole error. These are single steps on an ideal face, and not rates of growth.", "celsius": [150, 250, 350, 450], "gas_pressure_Pa": 10, "log10_collisions_with_a_site_per_second": [4.5, 4.4, 4.4, 4.3], "the_whole_molecule": {"vibrations": "calculated", "entropy_of_adsorption_J_per_mol_K_at_250_C_and_1_bar": -111, "desorption": {"log10_rate_constant_per_second": {"r²SCAN+rVV10": [12.8, "at once", "at once", "at once"], "rev-vdW-DF2": ["at once", "at once", "at once", "at once"], "optB88-vdW": [12.1, 12.5, 12.7, 12.9], "HSE06-D3(BJ)": [11.5, 12.0, 12.3, 12.5], "ωB97M-V": [12.0, 12.4, 12.6, 12.8]}}, "log10_share_of_sites_taken_if_it_did_not_react": {"r²SCAN+rVV10": [-8.3, -8.6, -8.8, -8.9], "rev-vdW-DF2": [-8.5, -8.8, -9.0, -9.0], "optB88-vdW": [-7.7, -8.1, -8.4, -8.5], "HSE06-D3(BJ)": [-7.0, -7.6, -7.9, -8.1], "ωB97M-V": [-7.5, -8.0, -8.2, -8.4], "spread": [1.5, 1.2, 1.1, 0.9]}}, "reactions": [{"equation": "Ge–H* + GeH₄ → Ge–GeH₃* + H₂", "vibrations": "calculated", "over_its_transition_state_from_the_bound_molecule": {"log10_prefactor_per_second_at_250_C": 12.1, "arrhenius_activation_energy_eV_at_250_C": {"r²SCAN+rVV10": 1.81, "rev-vdW-DF2": 1.53, "optB88-vdW": 1.54, "HSE06-D3(BJ)": 1.83, "ωB97M-V": 2.27}, "log10_rate_constant_per_second": {"r²SCAN+rVV10": [-9.4, -5.3, -2.5, -0.5], "rev-vdW-DF2": [-6.1, -2.6, -0.2, 1.5], "optB88-vdW": [-6.2, -2.7, -0.3, 1.4], "HSE06-D3(BJ)": [-9.7, -5.5, -2.7, -0.6], "ωB97M-V": [-15.0, -9.8, -6.3, -3.7], "spread": [8.9, 7.2, 6.1, 5.2]}}, "log10_reverse_rate_constant_per_second": {"r²SCAN+rVV10": [-15.3, -10.7, -7.5, -5.2], "rev-vdW-DF2": [-12.8, -8.6, -5.8, -3.7], "optB88-vdW": [-13.0, -8.8, -5.9, -3.8], "HSE06-D3(BJ)": [-15.8, -11.0, -7.8, -5.5], "ωB97M-V": [-19.8, -14.2, -10.5, -7.8], "spread": [7.0, 5.6, 4.7, 4.1]}, "desorption_of_its_by_product": {"log10_prefactor_per_second_at_250_C": 11.7, "log10_rate_constant_per_second": {"r²SCAN+rVV10": [12.5, 12.3, 12.2, 12.1], "rev-vdW-DF2": [12.4, 12.3, 12.2, 12.1], "optB88-vdW": [12.2, 12.1, 12.1, 12.0], "HSE06-D3(BJ)": [12.2, 12.1, 12.0, 12.0], "ωB97M-V": [12.2, 12.1, 12.1, 12.0], "spread": [0.3, 0.2, 0.2, 0.1]}}, "log10_chance_that_a_colliding_molecule_reacts_before_it_leaves": {"r²SCAN+rVV10": [-22.2, -18.4, -15.7, -13.7], "rev-vdW-DF2": [-19.1, -15.8, -13.6, -11.9], "optB88-vdW": [-18.3, -15.2, -13.0, -11.5], "HSE06-D3(BJ)": [-21.2, -17.5, -15.0, -13.1], "ωB97M-V": [-26.9, -22.2, -18.9, -16.5], "spread": [8.6, 7.0, 5.9, 5.0]}, "log10_rate_per_site_per_second_if_it_were_the_only_reaction": {"r²SCAN+rVV10": [-17.7, -13.9, -11.3, -9.4], "rev-vdW-DF2": [-14.6, -11.4, -9.2, -7.6], "optB88-vdW": [-13.8, -10.8, -8.7, -7.1], "HSE06-D3(BJ)": [-16.7, -13.1, -10.6, -8.8], "ωB97M-V": [-22.5, -17.7, -14.5, -12.1], "spread": [8.7, 6.9, 5.8, 5.0]}}, {"equation": "GeH₄ → GeH₃* + H*", "vibrations": "calculated and estimated", "over_its_transition_state_from_the_bound_molecule": {"log10_prefactor_per_second_at_250_C": 12.8, "log10_rate_constant_per_second": {"r²SCAN+rVV10": [-10.0, -5.6, -2.7, -0.5], "rev-vdW-DF2": [-6.7, -3.0, -0.5, 1.4], "optB88-vdW": [-6.3, -2.7, -0.2, 1.6], "HSE06-D3(BJ)": [-10.4, -6.0, -3.0, -0.8], "spread": [4.1, 3.3, 2.8, 2.4]}}, "log10_rate_per_site_per_second_if_it_were_the_only_reaction": {"r²SCAN+rVV10": [-18.3, -14.3, -11.5, -9.6], "rev-vdW-DF2": [-15.3, -11.8, -9.7, -9.5], "optB88-vdW": [-14.0, -10.8, -8.8, -8.9], "HSE06-D3(BJ)": [-17.5, -13.6, -10.9, -9.0], "spread": [4.3, 3.5, 2.7, 0.7]}}]}, "run_times": ["placing of the adsorbate's starts, by geometry alone: 2 s on 4 vCPUs (AMD EPYC).", "relaxations with a learned potential, and not DFT, 2 runs (85 atoms): 2 to 6 s each on one shared H100.", "anneals by molecular dynamics, and relaxations with a learned potential, and not DFT, 3 runs (83 to 85 atoms): 20 to 63 s each on one shared H100.", "search for poses with the learned potential PET-MAD-S 1.6.0 and D3 (85 atoms): 675 s on 16 vCPUs (AMD EPYC).", "r²SCAN+rVV10 relaxation, with the learned potential PET-MAD choosing the steps, 12 runs (80 to 85 atoms): 54 to 132 s each on 16 vCPUs (AMD EPYC, Intel Xeon).", "r²SCAN+rVV10 single point, with a search for lower electronic states, 14 runs (80 to 85 atoms): 93 to 403 s each on 16 vCPUs (AMD EPYC, Intel Xeon).", "r²SCAN+rVV10 relaxation of a molecule in the DFT code, with the learned potential PET-MAD choosing the steps, 2 runs (2 to 5 atoms): 13 to 23 s each on 8 vCPUs (AMD EPYC).", "r²SCAN+rVV10 single point of a molecule in the DFT code, with a search for lower electronic states, 2 runs (2 to 5 atoms): 14 to 32 s each on 8 vCPUs (AMD EPYC).", "search for the step's paths with the learned potential PET-MAD and D3(BJ), 2 runs (85 atoms): 2,357 to 7,417 s each on 16 vCPUs (AMD EPYC).", "first guesses at the step's saddles with the learned potential PET-MAD and D3(BJ), 2 runs (85 atoms): 173 to 346 s each on 16 vCPUs (AMD EPYC).", "searches for saddles and their ends with a learned potential, and not DFT, 6 runs (85 atoms): 15 to 223 s each on one shared H100.", "turning groups about their bonds, with no energies, 2 runs: 3 s each on 4 vCPUs (AMD EPYC).", "checks of the proposed structures with the learned potential PET-MAD and D3(BJ), 2 runs (85 atoms): 107 to 129 s each on 8 vCPUs (AMD EPYC).", "r²SCAN+rVV10 search for saddles and their ends in the DFT code, with the learned potential PET-MAD choosing the steps, 2 runs (85 atoms): 1,130 to 8,726 s each on 32 vCPUs (AMD EPYC, Intel Xeon).", "rev-vdW-DF2 single point of a molecule in the DFT code, with a search for lower electronic states, 2 runs (2 to 5 atoms): 11 to 31 s each on 8 vCPUs (AMD EPYC, Intel Xeon).", "optB88-vdW single point of a molecule in the DFT code, with a search for lower electronic states, 2 runs (2 to 5 atoms): 10 to 32 s each on 8 vCPUs (AMD EPYC, Intel Xeon).", "HSE06-D3(BJ) single point of a molecule in the DFT code, with a search for lower electronic states, 2 runs (2 to 5 atoms): 12 to 35 s each on 8 vCPUs (AMD EPYC, Intel Xeon).", "rev-vdW-DF2 single point, with a search for lower electronic states, 2 runs (80 to 85 atoms): 87 to 380 s each on 16 vCPUs (AMD EPYC, Intel Xeon).", "optB88-vdW single point, with a search for lower electronic states, 2 runs (80 to 85 atoms): 117 to 138 s each on 16 vCPUs (AMD EPYC).", "HSE06-D3(BJ) single point, with a search for lower electronic states, 2 runs (80 to 85 atoms): 822 to 923 s each on 16 vCPUs (AMD EPYC, Intel Xeon).", "rev-vdW-DF2 single points on 3 structures in the DFT code, with a search for lower electronic states (85 atoms): 498 s on 16 vCPUs (Intel Xeon).", "optB88-vdW single points on 3 structures in the DFT code, with a search for lower electronic states (85 atoms): 557 s on 16 vCPUs (Intel Xeon).", "HSE06-D3(BJ) single points on 3 structures in the DFT code, with a search for lower electronic states (85 atoms): 2,701 s on 16 vCPUs (Intel Xeon).", "ωB97M-V single point of a molecule in the DFT code, with a search for lower electronic states, 2 runs (2 to 5 atoms): 27 to 119 s each on 8 vCPUs (AMD EPYC, Intel Xeon).", "ωB97M-V single point, with a search for lower electronic states, 2 runs (80 to 85 atoms): 1,962 to 2,312 s each on 16 vCPUs (AMD EPYC).", "rev-vdW-DF2 single points on 4 structures in the DFT code, with a search for lower electronic states (85 atoms): 277 s on 16 vCPUs (AMD EPYC).", "optB88-vdW single points on 4 structures in the DFT code, with a search for lower electronic states (85 atoms): 312 s on 16 vCPUs (AMD EPYC).", "HSE06-D3(BJ) single points on 4 structures in the DFT code, with a search for lower electronic states (85 atoms): 2,523 s on 16 vCPUs (AMD EPYC).", "ωB97M-V single points on 4 structures in the DFT code, with a search for lower electronic states (85 atoms): 28,077 s on 16 vCPUs (Intel Xeon).", "r²SCAN+rVV10 force constants by finite differences in the DFT code, 8 runs (80 to 85 atoms): 106 to 1,326 s each on 16 vCPUs (AMD EPYC, Intel Xeon).", "r²SCAN+rVV10 force constants by finite differences in the DFT code, 2 runs (2 to 5 atoms): 71 to 442 s each on 8 vCPUs (AMD EPYC, Intel Xeon).", "single points of a molecule or a capped cluster in HSE06-D3(BJ), ωB97M-V, r²SCAN+rVV10, in a triple-zeta basis, in the DFT code, 8 runs (2 to 24 atoms): 5 to 71 s each on 8 vCPUs (AMD EPYC, Intel Xeon).", "CCSD(T) of a molecule or a capped cluster in a triple-zeta basis, with MP2 in a quadruple-zeta one, in the DFT code (19 atoms): 144 s on 16 vCPUs (AMD EPYC).", "CCSD(T) of a molecule or a capped cluster in a triple-zeta basis, with MP2 in a quadruple-zeta one, in the DFT code, 2 runs (2 to 5 atoms): 5 to 6 s each on 8 vCPUs (AMD EPYC).", "CCSD(T) of a molecule or a capped cluster in a triple-zeta basis, with MP2 in a quadruple-zeta one, in the DFT code, 4 runs (22 to 24 atoms): 53 to 285 s each on 32 vCPUs (AMD EPYC, Intel Xeon).", "single points of a molecule or a capped cluster in HSE06-D3(BJ), ωB97M-V, r²SCAN+rVV10, in a triple-zeta basis, in the DFT code, 3 runs (28 atoms): 33 to 52 s each on 16 vCPUs (AMD EPYC, Intel Xeon)."]}